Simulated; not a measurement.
{"formula": "Ba2Pd4AuSn3", "space_group": "P-4m2", "property": "relaxed structure and formation energy", "method": {"name": "r²SCAN", "program": "dft", "known_error": "On alloys and other crystals with few anions or none in our tests, it missed measured formation enthalpies by 0.05 eV per atom and volumes by 1.5% on average. Its competing phases and elements may have used any of our builds. Put on one zero, their energies agreed within 0.13 meV per atom in nine of ten, but about one magnetic run in fifty ended in another state."}, "notes": ["A learned potential took the relaxation's first steps, and DFT finished it. No distortion of lower symmetry was looked for, except any that an order of spins or orbitals brings, so the crystal may be unstable against one.", "The values with spin–orbit coupling rest on a further run, with no atom moved. All the others leave it out.", "The hull is built from a list of measured and predicted phases of these elements, in the same method. Most of those were relaxed by a learned potential and then loosely by DFT, which in a few left the potential's cell as it was.", "In our tests the cohesive energies of 22 transition metals missed by 0.4 eV per atom on average, and a compound carries its elements' errors in proportion.", "The states at the Fermi level are averaged over about 0.1 eV.", "A label such as Pd1 counts that element's sites, in the structure's order.", "The formation energy is relative to bcc Ba, fcc Pd (ferromagnetic in r²SCAN, unlike the real metal; the moments lower that metal by about 10 meV per Pd atom), fcc Au and grey Sn.", "Our list of phases has no other structure of this formula, so none was compared.", "r²SCAN puts grey tin, the reference for Sn, about 0.1 eV per atom too far below white tin, the metal (against the real difference in Mehl et al., arXiv:2010.07168). So a metal's formation energy can be about 0.1 eV too high for each Sn atom, as our fit to measured intermetallics also finds, with a wide scatter. That changes its energy above the hull only where elemental Sn is a competing phase."], "values": {"formation_energy_eV_per_atom": -0.693, "energy_above_hull_meV_per_atom": 37, "cohesive_energy_eV_per_atom": 4.06, "band_gap_eV": 0.0, "states_at_fermi_level_per_eV_per_atom": 0.55, "unenhanced_sommerfeld_coefficient_mJ_per_K2_per_mol_of_atoms": 1.29, "density_g_per_cm3": 8.63, "volume_Å3_per_atom": 24.13, "magnetic_order": "none", "formation_energy_with_spin_orbit_eV_per_atom": -0.687, "band_gap_with_spin_orbit_eV": 0.0, "states_at_fermi_level_with_spin_orbit_per_eV_per_atom": 0.55, "dimensions_of_bonding": 3, "is_polar": false, "nearest_neighbours_Å": {"Pd–Sn": 2.68, "Pd–Au": 2.76, "Ba–Au": 3.53}, "neighbours": {"Ba": "2 Au at 3.53 Å, 7 Sn (2 at 3.53, 4 at 3.68 and 1 at 3.92 Å) and 8 Pd (4 at 3.58 and 4 at 3.60 Å)", "Pd1 and Pd2": "4 Sn at 2.68 Å, 4 Pd at 3.37 Å and 4 Ba at 3.60 Å", "Pd3": "3 Sn (1 at 2.69 and 2 at 2.76 Å), 2 Au at 2.76 Å and 4 Ba at 3.58 Å", "Au": "4 Pd at 2.76 Å, 4 Sn at 3.37 Å and 4 Ba at 3.53 Å [distorted cuboctahedron]", "Sn1": "4 Pd at 2.76 Å, 4 Au at 3.37 Å and 4 Ba at 3.53 Å", "Sn2": "5 Pd (4 at 2.68 and 1 at 2.69 Å) and 5 Ba (4 at 3.68 and 1 at 3.92 Å)"}, "lowest_mixture_of_other_formulas": [{"formula": "BaPd2Sn2", "space_group": "P2_1/m", "share_of_atoms": 0.5, "formation_energy_eV_per_atom": -0.752, "structure_is_from": "OQMD"}, {"formula": "BaPd4Sn2", "space_group": "I4/mcm", "share_of_atoms": 0.35, "formation_energy_eV_per_atom": -0.66, "structure_is_from": "Alexandria"}, {"formula": "BaAu2", "space_group": "P6/mmm", "share_of_atoms": 0.15, "formation_energy_eV_per_atom": -0.816, "structure_is_from": "the Materials Project"}], "energy_above_that_mixture_meV_per_atom": 37}, "structure": {"cell": {"a": 4.769, "c": 10.609}, "sites": [["Ba", "2g", 0, 0.5, 0.2545], ["Pd", "1a", 0, 0, 0], ["Pd", "1b", 0.5, 0.5, 0], ["Pd", "2g", 0, 0.5, 0.6317], ["Au", "1c", 0.5, 0.5, 0.5], ["Sn", "1d", 0, 0, 0.5], ["Sn", "2g", 0, 0.5, 0.885]], "relaxed_in": "r²SCAN", "before_relaxation": {"source": "a calculated one from the Alexandria database", "space_group": "P-4m2", "cell": {"a": 4.76, "c": 10.892}, "sites": [["Ba", "2g", 0, 0.5, 0.2547], ["Pd", "1a", 0, 0, 0], ["Pd", "1b", 0.5, 0.5, 0], ["Pd", "2g", 0, 0.5, 0.6342], ["Au", "1c", 0.5, 0.5, 0.5], ["Sn", "1d", 0, 0, 0.5], ["Sn", "2g", 0, 0.5, 0.8833]]}}, "notes_on_the_results": {"notes": ["No lower state came from starting with parallel or opposed spins."]}, "run_times": {"relaxation_and_ground_state": ["The learned potential PET-MAD, first guess at the structure, which DFT may not use (10 atoms): 12 s on 4 vCPUs (AMD EPYC).", "r²SCAN single point, 10 runs: from 13 s (10 atoms, 128 k-points, light settings) to 72 s (20 atoms, 64 k-points, spin-polarised, light settings) on 4 vCPUs (AMD EPYC), summing to 4.8 min.", "r²SCAN single point (20 atoms, 64 k-points, spin-polarised, light settings): 33 s on 16 vCPUs (AMD EPYC).", "r²SCAN relaxation (10 atoms, 192 k-points, 5 steps): 16 s on 16 vCPUs (AMD EPYC).", "r²SCAN single point with band energies (10 atoms, 192 k-points, bands at 121 k-points): 20 s on 16 vCPUs (AMD EPYC).", "r²SCAN single point with density of states (10 atoms, 72 k-points, 576-point k-mesh for the density of states): 38 s on 4 vCPUs (AMD EPYC).", "r²SCAN+SOC single point with density of states (10 atoms, 72 k-points, 576-point k-mesh for the density of states): 37 s on 16 vCPUs (AMD EPYC).", "Together these used 51 vCPU-minutes."]}}